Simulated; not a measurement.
{"formula": "La4RuRh", "space_group": "P2_1/c", "property": "Bader charges", "method": {"name": "r²SCAN, with Bader's analysis of the density", "program": "our DFT code", "known_error": "In our tests on over 100 crystals, our DFT code's and VASP's mean charges of an element differed by 0.01 e in the median, and by about 0.3 e at most, in perchlorates, where our DFT code's match a calculation with all the electrons."}, "notes": ["A Bader charge is not an oxidation state: in a salt it's usually smaller, and in an alloy it also counts how the atoms share the space.", "Our own script averages the atoms' charges, and gives any maximum of the density on a bond between two like atoms of a non-metal or metalloid to those atoms.", "Electrons between the atoms, as in an electride, count as an atom's unless the density has a maximum there."], "structure": {"cell": {"a": 8.013, "b": 6.721, "c": 8.019, "beta": 115.36}, "sites": [["La", "4e", 0.1589, 0.2245, 0.3326], ["La", "4e", 0.3356, 0.7112, 0.6549], ["Ru", "2a", 0, 0, 0], ["Rh", "2d", 0.5, 0, 0.5]], "relaxed_in": "r²SCAN", "starting_structure": "a calculated one from the Alexandria database"}, "values": {"mean_charges_e": {"La": 1.01, "Ru": -2.04, "Rh": -2.0}, "mean_basin_volumes_Å3": {"La": 31.0, "Ru": 35.5, "Rh": 35.8}}, "ground_state": {"method": "r²SCAN", "program": "our DFT code", "energy_above_hull_meV_per_atom": 19, "magnetic_order": "none"}, "run_times": {"this_property": ["Our DFT code, r²SCAN single point with Bader charges (12 atoms, 240 k-points): 24 s on 16 vCPUs (AMD EPYC)."]}}